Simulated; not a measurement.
{"formula": "Hf2PtCu3", "space_group": "P4mm", "property": "Bader charges", "method": {"name": "r²SCAN, with Bader's analysis of the density", "program": "our DFT code", "known_error": "In our tests on over 100 crystals, our DFT code's and VASP's mean charges of an element differed by 0.01 e in the median, and by about 0.3 e at most, in perchlorates, where our DFT code's match a calculation with all the electrons."}, "notes": ["Sites are numbered by element in the order of the structure's list, and are given only where an element's atoms differ by 0.05 e or more.", "A Bader charge is not an oxidation state: in a salt it's usually smaller, and in an alloy it also counts how the atoms share the space.", "Our own script averages the atoms' charges, and gives any maximum of the density on a bond between two like atoms of a non-metal or metalloid to those atoms.", "Electrons between the atoms, as in an electride, count as an atom's unless the density has a maximum there.", "The values leave out spin–orbit coupling."], "caution": "The crystal's structure or ground state is in some doubt; see the notes after the results.", "values": {"mean_charges_e": {"Hf": 1.63, "Pt": -1.44, "Cu": -0.6}, "charges_of_unlike_sites_e": {"Hf1": 1.52, "Hf2": 1.74, "Cu1": -0.6, "Cu2": -0.72, "Cu3": -0.49}, "mean_basin_volumes_Å3": {"Hf": 13.4, "Pt": 21.2, "Cu": 15.1}}, "structure": {"cell": {"a": 3.355, "c": 8.276}, "sites": [["Hf", "1a", 0, 0, 0], ["Hf", "1b", 0.5, 0.5, 0.4976], ["Pt", "1a", 0, 0, 0.6634], ["Cu", "1a", 0, 0, 0.3198], ["Cu", "1b", 0.5, 0.5, 0.172], ["Cu", "1b", 0.5, 0.5, 0.835]], "relaxed_in": "r²SCAN", "starting_structure": "a calculated one from the Open Quantum Materials Database"}, "ground_state": {"method": "r²SCAN", "program": "our DFT code", "energy_above_hull_meV_per_atom": 68, "magnetic_order": "ferromagnetic", "kind_of_order_is_decided_in_this_method": false}, "notes_on_the_results": {"notes": ["The remaining notes are on the crystal's structure and ground state.", "The magnetic order is undecided, since a rougher run with opposed spins, which are slight within the atomic spheres, ended near or below parallel spins and wasn't followed up. DFT often gives a metal weak moments that the real one lacks, so this one's may not be real."]}, "run_times": {"this_property": ["Our DFT code, r²SCAN single point with Bader charges (6 atoms, 972 k-points, spin-polarised): 2.9 min on 4 vCPUs (AMD EPYC)."]}}